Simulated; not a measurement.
{"formula": "La2AlCrO6", "space_group": "C2/m", "property": "band gap", "method": {"name": "HSE06, without phonons or spin–orbit coupling", "program": "dft", "known_error": "In our tests on 44 magnetic insulators of 3d metals, HSE06 missed the measured gap, mostly an edge of absorption, by 0.7 eV on average, and was usually too wide."}, "notes": ["Whether the gap is direct is judged in the zone of the magnetic cell, which is twice as large as the crystal's primitive cell and folds its bands.", "Excitations within a partly filled d shell can absorb light far below this gap.", "The remaining notes are on the crystal's structure and ground state.", "r²SCAN+U can choose the wrong magnetic order, or give one to a crystal that really has none."], "caution": "The crystal's structure or ground state is in some doubt; see the notes after the results.", "values": {"band_gap_eV": 4.48, "gap_type": "indirect", "least_direct_gap_eV": 4.77, "sizes_of_the_largest_moments_within_atomic_spheres_μB": {"Cr": 2.41}}, "structure": {"cell": {"a": 9.405, "b": 5.421, "c": 5.466, "beta": 125.47}, "sites": [["La", "4i", 0.2501, 0, 0.7532], ["Al", "2a", 0, 0, 0], ["Cr", "2d", 0, 0.5, 0.5], ["O", "4i", 0.2449, 0, 0.304], ["O", "8j", 0.0312, 0.2455, 0.7866]], "relaxed_in": "r²SCAN+U (U = 1 eV on Cr)", "starting_structure": "a calculated one from the Alexandria database"}, "ground_state": {"method": "r²SCAN+U", "program": "dft", "energy_above_hull_meV_per_atom": 5, "band_gap_eV": 3.38, "magnetic_order": "antiferromagnetic"}, "notes_on_the_results": {"notes": ["The remaining notes are on the crystal's structure and ground state.", "The crystal's relaxation began in space group P2_1/c with 20 atoms in the primitive cell, and ended within 0.03 Å of the higher symmetry of space group C2/m.", "In its magnetic order, a distortion shifts atoms by up to 0.01 Å, which is averaged out in the structure that is given."]}, "run_times": {"this_property": ["HSE06 single point with band energies (20 atoms, 24 k-points, bands at 5 k-points, spin-polarised): 31 s on 16 vCPUs (AMD EPYC)."]}}